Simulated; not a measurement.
{"material": "La(111) on VB(101) (CrB structure)", "family": "metal films on borides", "design": {"metal": "La(111)", "substrate": "VB(101)"}, "interface": "La(111) on VB(101) (CrB structure)", "metal_structure": "fcc", "model": "A clean film on a clean face, at 0 K. It is strained to a common cell with at least six of its atoms to a layer, and never to a smaller one or a multiple of that, even where the two lattices match, so it usually meets the face at many different sites. The work of adhesion is the work to part them, or twice the metal's surface energy if that is less. The contact angle follows from it by the Young–Dupré equation.", "method": "r²SCAN+rVV10 with PAW at 450 eV, in the DFT code. The learned potential PET-MAD searched for the face's reconstruction and the film's placing, and DFT relaxed the lowest that it found, with the ceramic's lower half held and the film's outer layers rigid. There is no dipole correction. Each material's crystal and surface energy, and an insulator's band edges, were calculated once beforehand, and aren't among this design's timed runs.", "check_against_measurements": {"summary": "The work of adhesion was compared with published wetting, mostly read at second hand (Samsonov 1973, Passerone 2006 and 2007, and others). Nearly all is of liquid drops, whose works were divided by 0.78, the median ratio of the liquids' measured tensions to the calculated surface energies. On 18 pairs, changes were 1.21 J/m² off, against 1.36 for predicting none. All 18 were calculated to wet fully, though 13 were measured at over 90°, perhaps on oxidised faces. Each value is then twice the metal's surface energy, whatever the substrate. With one disputed pair, Cu on TiB₂, the method is no better than predicting no change. The height is unchecked. Those pairs are all on TiB₂, ZrB₂ and HfB₂, so the other borides are unchecked, as are films of Sb, Bi and compounds.", "properties": {"work of adhesion": {"bar": "missed, with an error in a change of 1.21 J/m² where at most 0.45 was allowed, and 55% of signs right where 80% were needed", "least_change_taken_as_resolved": "1.3 J/m²"}}}, "known_limit": "The work to part is the strained film's, while the metal's surface energy is the unstrained one. The contact angle, the cap on the work of adhesion and any interface energy therefore mix the two, and may be biased where the strain changes the film's area by over 5%, as it does in this cell. The size of that bias wasn't calculated.", "warnings": ["To fit the cell, the film is strained by over 7% in one direction, far more than a thick film would hold. The work to part is that strained film's, while the metal's surface energy, which sets the contact angle and caps the work of adhesion, is the unstrained one."], "work_of_adhesion_J_per_m2": 1.7, "work_to_part_J_per_m2": 2.9, "work_to_part_before_sides_relax_J_per_m2": 3.28, "work_to_part_by_PET_MAD_J_per_m2": 2.72, "given_back_as_sides_relax_J_per_m2": {"film": 0.33, "ceramic": 0.05}, "contact_angle_degrees": 0, "metal_surface_energy_J_per_m2": 0.85, "ceramic_surface_energy_mean_of_both_faces_J_per_m2": 3.91, "first_layer_above_highest_ceramic_atom_angstrom": 2.08, "first_layer_to_nearest_ceramic_atom": {"La–V": {"least_angstrom": 2.75, "mean_angstrom": 2.88, "film_atoms": 8, "film_atoms_near_the_least": 6, "near_means_within_angstrom": 0.35}, "La–B": {"least_angstrom": 2.66, "mean_angstrom": 2.78, "film_atoms": 8, "film_atoms_near_the_least": 8, "near_means_within_angstrom": 0.35}}, "in_the_top_angstrom_of_a_cell_of_the_bare_face": "4 B and 2 V", "area_angstrom2": 101.4, "film_principal_strains": [0.0806, -0.0099], "angle_as_laid_between_film_shortest_in_plane_bond_and_face_shortest_repeat_degrees": 32.2, "k_mesh": [3, 2, 1], "crystals": ["VB is indexed in Cmcm, with a = 3.025 Å, b = 7.993 Å, c = 2.954 Å, as DFT relaxed it. It started from the Crystallography Open Database's entry 2107291, which PET-MAD relaxed first."], "structure_relaxed_by_PET_MAD": {"cell_angstrom": [[0.0, 7.993, 0.0], [-12.685, 0.0, 0.0], [0.0, 0.0, 29.38]], "elements": ["V", "V", "V", "V", "V", "V", "B", "B", "B", "B", "B", "B", "V", "V", "V", "V", "V", "V", "B", "B", "B", "B", "B", "B", "V", "V", "V", "V", "V", "V", "B", "B", "B", "B", "B", "B", "V", "V", "V", "V", "V", "V", "B", "B", "B", "B", "B", "B", "V", "V", "V", "B", "B", "B", "V", "V", "V", "B", "B", "B", "V", "V", "V", "V", "V", "V", "B", "B", "B", "B", "B", "B", "V", "V", "V", "V", "V", "V", "B", "B", "B", "B", "B", "B", "V", "V", "V", "V", "V", "V", "B", "B", "B", "B", "B", "B", "La", "La", "La", "La", "La", "La", "La", "La", "La", "La", "La", "La", "La", "La", "La", "La", "La", "La", "La", "La", "La", "La", "La", "La", "La", "La", "La", "La", "La", "La", "La", "La"], "positions_angstrom": [[-7.904, 5.207, 5.536], [-3.676, 5.207, 5.536], [-12.132, 5.207, 5.536], [-5.79, 6.782, 5.536], [-1.561, 6.782, 5.536], [-10.018, 6.782, 5.536], [-7.862, 7.44, 5.5], [-3.634, 7.44, 5.5], [-12.09, 7.44, 5.5], [-5.748, 4.549, 5.5], [-1.52, 4.549, 5.5], [-9.977, 4.549, 5.5], [-6.819, 1.156, 6.544], [-2.591, 1.156, 6.544], [-11.048, 1.156, 6.544], [-4.705, 2.84, 6.545], [-0.477, 2.84, 6.545], [-8.934, 2.84, 6.545], [-6.813, 3.463, 6.384], [-2.584, 3.463, 6.384], [-11.041, 3.463, 6.384], [-4.698, 0.533, 6.384], [-0.47, 0.533, 6.384], [-8.927, 0.533, 6.384], [-5.725, 5.187, 7.592], [-1.497, 5.187, 7.592], [-9.954, 5.187, 7.592], [-7.839, 6.803, 7.592], [-3.611, 6.803, 7.592], [-12.068, 6.803, 7.592], [-5.718, 7.508, 7.57], [-1.49, 7.508, 7.57], [-9.947, 7.508, 7.57], [-7.833, 4.482, 7.57], [-3.604, 4.482, 7.57], [-12.061, 4.482, 7.57], [-4.645, 1.181, 8.627], [-0.416, 1.181, 8.627], [-8.873, 1.181, 8.627], [-6.759, 2.816, 8.627], [-2.53, 2.816, 8.627], [-10.987, 2.816, 8.627], [-4.645, 3.495, 8.627], [-0.416, 3.495, 8.627], [-8.873, 3.495, 8.627], [-6.759, 0.502, 8.627], [-2.53, 0.502, 8.627], [-10.987, 0.502, 8.627], [-7.79, 5.184, 9.706], [-3.555, 5.169, 9.715], [-12.016, 5.18, 9.707], [-7.788, 7.495, 9.7], [-3.556, 7.481, 9.712], [-12.016, 7.496, 9.686], [-5.673, 6.811, 9.707], [-1.447, 6.806, 9.706], [-9.897, 6.822, 9.716], [-5.674, 4.495, 9.687], [-1.446, 4.496, 9.7], [-9.898, 4.51, 9.712], [-6.698, 1.171, 10.768], [-2.477, 1.178, 10.738], [-10.929, 1.185, 10.758], [-4.585, 2.814, 10.76], [-0.355, 2.826, 10.77], [-8.818, 2.821, 10.74], [-6.716, 3.501, 10.736], [-2.486, 3.496, 10.754], [-10.942, 3.518, 10.761], [-4.6, 0.48, 10.76], [-0.375, 0.496, 10.735], [-8.829, 0.503, 10.754], [-5.594, 5.141, 11.733], [-1.395, 5.142, 11.781], [-9.839, 5.18, 11.824], [-7.74, 6.851, 11.78], [-3.498, 6.812, 11.823], [-11.937, 6.85, 11.731], [-5.628, 7.465, 11.91], [-1.379, 7.44, 11.919], [-9.836, 7.506, 11.944], [-7.719, 4.554, 11.922], [-3.492, 4.487, 11.943], [-11.97, 4.527, 11.912], [-4.533, 1.161, 12.818], [-0.319, 1.184, 12.77], [-8.766, 1.293, 12.788], [-6.66, 2.815, 12.775], [-2.424, 2.708, 12.787], [-10.873, 2.838, 12.82], [-4.573, 3.446, 12.917], [-0.332, 3.486, 12.945], [-8.771, 3.49, 12.785], [-6.677, 0.512, 12.936], [-2.432, 0.513, 12.781], [-10.92, 0.555, 12.908], [-2.725, 8.219, 15.357], [-12.233, 5.908, 14.366], [-9.117, 7.543, 14.802], [-5.915, 6.078, 14.357], [-2.712, 12.484, 14.779], [-12.218, 9.925, 15.367], [-9.053, 11.734, 15.368], [-5.871, 10.045, 15.364], [-3.424, 9.986, 18.16], [-13.056, 7.712, 17.958], [-9.801, 9.911, 18.199], [-6.648, 7.96, 17.917], [-3.723, 5.891, 17.93], [-12.993, 11.975, 17.951], [-10.044, 6.086, 18.005], [-6.736, 12.104, 18.134], [-2.707, 11.952, 20.86], [0.464, 9.954, 20.86], [-9.049, 11.952, 20.86], [-5.878, 9.954, 20.86], [-2.707, 7.956, 20.86], [0.464, 5.957, 20.86], [-9.049, 7.956, 20.86], [-5.878, 5.957, 20.86], [-0.593, 7.955, 23.88], [-10.106, 5.957, 23.88], [-6.935, 7.955, 23.88], [-3.764, 5.957, 23.88], [-0.593, 11.952, 23.88], [-10.106, 9.954, 23.88], [-6.935, 11.952, 23.88], [-3.764, 9.954, 23.88]]}, "structure_relaxed_by_DFT": {"cell_angstrom": [[0.0, 7.993, 0.0], [-12.685, 0.0, 0.0], [0.0, 0.0, 29.38]], "elements": ["V", "V", "V", "V", "V", "V", "B", "B", "B", "B", "B", "B", "V", "V", "V", "V", "V", "V", "B", "B", "B", "B", "B", "B", "V", "V", "V", "V", "V", "V", "B", "B", "B", "B", "B", "B", "V", "V", "V", "V", "V", "V", "B", "B", "B", "B", "B", "B", "V", "V", "V", "B", "B", "B", "V", "V", "V", "B", "B", "B", "V", "V", "V", "V", "V", "V", "B", "B", "B", "B", "B", "B", "V", "V", "V", "V", "V", "V", "B", "B", "B", "B", "B", "B", "V", "V", "V", "V", "V", "V", "B", "B", "B", "B", "B", "B", "La", "La", "La", "La", "La", "La", "La", "La", "La", "La", "La", "La", "La", "La", "La", "La", "La", "La", "La", "La", "La", "La", "La", "La", "La", "La", "La", "La", "La", "La", "La", "La"], "positions_angstrom": [[-7.904, 5.207, 5.536], [-3.676, 5.207, 5.536], [-12.132, 5.207, 5.536], [-5.79, 6.782, 5.536], [-1.561, 6.782, 5.536], [-10.018, 6.782, 5.536], [-7.862, 7.44, 5.5], [-3.634, 7.44, 5.5], [-12.09, 7.44, 5.5], [-5.748, 4.549, 5.5], [-1.52, 4.549, 5.5], [-9.977, 4.549, 5.5], [-6.819, 1.156, 6.544], [-2.591, 1.156, 6.544], [-11.048, 1.156, 6.544], [-4.705, 2.84, 6.545], [-0.477, 2.84, 6.545], [-8.934, 2.84, 6.545], [-6.813, 3.463, 6.384], [-2.584, 3.463, 6.384], [-11.041, 3.463, 6.384], [-4.698, 0.533, 6.384], [-0.47, 0.533, 6.384], [-8.927, 0.533, 6.384], [-5.725, 5.187, 7.592], [-1.497, 5.187, 7.592], [-9.954, 5.187, 7.592], [-7.839, 6.803, 7.592], [-3.611, 6.803, 7.592], [-12.068, 6.803, 7.592], [-5.718, 7.508, 7.57], [-1.49, 7.508, 7.57], [-9.947, 7.508, 7.57], [-7.833, 4.482, 7.57], [-3.604, 4.482, 7.57], [-12.061, 4.482, 7.57], [-4.645, 1.181, 8.627], [-0.416, 1.181, 8.627], [-8.873, 1.181, 8.627], [-6.759, 2.816, 8.627], [-2.53, 2.816, 8.627], [-10.987, 2.816, 8.627], [-4.645, 3.495, 8.627], [-0.416, 3.495, 8.627], [-8.873, 3.495, 8.627], [-6.759, 0.502, 8.627], [-2.53, 0.502, 8.627], [-10.987, 0.502, 8.627], [-7.792, 5.178, 9.703], [-3.558, 5.165, 9.709], [-12.017, 5.177, 9.701], [-7.791, 7.504, 9.697], [-3.558, 7.479, 9.716], [-12.016, 7.499, 9.686], [-5.675, 6.814, 9.702], [-1.449, 6.812, 9.704], [-9.901, 6.825, 9.709], [-5.673, 4.492, 9.686], [-1.448, 4.486, 9.697], [-9.9, 4.511, 9.715], [-6.7, 1.185, 10.743], [-2.474, 1.168, 10.736], [-10.929, 1.203, 10.723], [-4.586, 2.795, 10.723], [-0.358, 2.812, 10.744], [-8.816, 2.829, 10.736], [-6.716, 3.509, 10.733], [-2.488, 3.478, 10.748], [-10.94, 3.521, 10.757], [-4.598, 0.476, 10.757], [-0.374, 0.488, 10.734], [-8.831, 0.52, 10.747], [-5.6, 5.145, 11.728], [-1.411, 5.121, 11.755], [-9.85, 5.181, 11.829], [-7.755, 6.871, 11.755], [-3.507, 6.811, 11.831], [-11.943, 6.846, 11.728], [-5.634, 7.467, 11.916], [-1.37, 7.429, 11.932], [-9.849, 7.501, 11.93], [-7.714, 4.561, 11.93], [-3.506, 4.491, 11.932], [-11.976, 4.524, 11.915], [-4.518, 1.164, 12.808], [-0.314, 1.185, 12.776], [-8.76, 1.264, 12.794], [-6.657, 2.814, 12.775], [-2.418, 2.735, 12.794], [-10.86, 2.833, 12.808], [-4.583, 3.397, 12.823], [-0.317, 3.444, 12.89], [-8.755, 3.487, 12.829], [-6.661, 0.554, 12.891], [-2.412, 0.512, 12.832], [-10.927, 0.602, 12.823], [-3.064, 8.309, 15.408], [-12.712, 5.917, 14.309], [-9.585, 7.448, 14.814], [-6.365, 6.073, 14.306], [-3.243, 12.537, 14.816], [-12.46, 9.963, 15.36], [-9.395, 11.7, 15.402], [-6.127, 10.028, 15.354], [-3.573, 10.049, 18.102], [-13.124, 7.814, 17.908], [-9.915, 9.91, 18.115], [-6.772, 7.791, 17.856], [-3.713, 5.912, 18.09], [-13.119, 12.174, 17.865], [-10.072, 6.071, 18.05], [-6.804, 12.12, 17.918], [-2.722, 11.96, 21.014], [0.45, 9.961, 21.014], [-9.064, 11.96, 21.014], [-5.893, 9.961, 21.014], [-2.722, 7.963, 21.014], [0.45, 5.964, 21.014], [-9.064, 7.963, 21.014], [-5.893, 5.964, 21.014], [-0.607, 7.963, 24.034], [-10.121, 5.964, 24.034], [-6.95, 7.963, 24.034], [-3.779, 5.964, 24.034], [-0.607, 11.959, 24.034], [-10.121, 9.961, 24.034], [-6.95, 11.959, 24.034], [-3.779, 9.961, 24.034]]}, "work_of_adhesion_is_capped": "The calculated work to part is larger than the metal's own work of cohesion, so the work of adhesion is the latter. The work to part is the interface's, and a margin of under about 0.1 J/m² doesn't settle which would break first.", "run_times": ["search of a film's placings with PET-MAD (128 atoms): 90 s on 16 vCPUs (Intel Xeon).", "r²SCAN+rVV10 relaxation of a slab, 5 runs (32 to 128 atoms): 39 to 582 s each on 16 vCPUs (AMD EPYC, Intel Xeon)."]}